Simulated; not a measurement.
{"title": "SOCl₂ breaking its S–Cl bond, on bare In₀.₅Ga₀.₅As(110)", "sort": "an etchant's dissociation", "process": "chemical etching, by neutral molecules or atoms in a vacuum, with no ions, light or solvent", "equation": "the surface + SOCl₂(g) → Cl (on 1 Ga) + SOCl (on 1 As)", "notation": "A star marks an atom that is bound to the rest of the solid, a dot a dangling bond, and (g) one molecule or atom in the gas.", "surface": "bare In₀.₅Ga₀.₅As(110).", "molecules": ["SOCl₂, thionyl chloride"], "series": [{"series": "A molecule breaks one of its bonds on a bare surface (the surface: bare In₀.₅Ga₀.₅As(110))", "what_changes": "the etchant", "here": "SOCl₂"}, {"series": "A molecule breaks one of its bonds on a bare surface (the etchant: SOCl₂)", "what_changes": "the surface and its site", "here": "bare In₀.₅Ga₀.₅As(110)"}], "method": {"slab": "The slab was cut from the bulk crystal, with 5 atomic layers and a bare, relaxed back. The lowest 2 are held. For this record DFT relaxed all but the 24 held atoms of the slab's 60 (Ga₁₅In₁₅As₃₀), in a periodic cell of 10.16 by 14.35 Å at 90° (1.46 nm²) that is 27.5 Å high. The cell's sides and the held atoms' places were set beforehand, with our DFT code, another plane-wave PAW code.", "dft": "Plane-wave PAW DFT in VASP 6.6.1, with a cutoff of 500 eV, a 2×2 mesh of k-points shifted from Γ by 0.5 and 0.5 of a step, Gaussian smearing of 0.01 eV and a dipole correction. Each gas is one molecule in a box, at the same cutoff. The PAW datasets are VASP's As_GW, As_d, Cl_h, Ga_d, In_d, O_GW_new and S_h, whose projectors are applied in real space on slabs. Of an element's two, the one with the d shell as valence is for its atoms in the bonds that the search named, those that leave, those bound to N, O or F before the step, and a gas's. Structures were converged on r²SCAN+rVV10's own forces, to 0.045 eV/Å unless a doubt says otherwise, by our optimiser, in which a learned potential only chooses the next point. Each energy is then a single point from a fresh start, with its total moment held at a whole number. Where a closed shell on a slab had orbitals that polarise easily, or a narrow gap, a start with opposed moments was tried too, and a triplet if that won, if the gap was narrow or, in r²SCAN+rVV10, if one atom had filled and empty levels close together. A molecule with a small gap was tried at other total moments. Other methods began from r²SCAN+rVV10's moments, and on a slab kept an open shell's total. The lowest state is given, and that search can miss a lower one. The values in HSE06-D3(BJ), rev-vdW-DF2 and RPBE are such single points on r²SCAN+rVV10's structures, and not those methods' own minima or saddles. RPBE has no dispersion term, so can put a state that dispersion binds, as it does a large adsorbed molecule, far too high. Short launches in RPBE start each run, seed its spins, and print the charges of r²SCAN+rVV10's orbitals, which they then hold still. Their energies and forces, of which VASP can warn, aren't used. HSE06's exact exchange is on VASP's coarser grid (PRECFOCK = Fast), which by an estimate puts about 1% of such cases off by 0.02 to 0.05 eV, or over 10% of a small value.", "search": "Paths were searched with the potential PET-MAD (PET-MAD-S 1.6, learned from r²SCAN without spin), with D3(BJ) added. From 12 choices of reacting atoms it relaxed 124 poses with the bonds half made, tried to climb from 23 of them to saddles, and drove the bonds from 10 other starts, and found 14 paths, repeats included. The choices were of these sorts: with only Cl drawn to In; with only Cl drawn to Ga; with Cl drawn to In and S to As; with Cl drawn to Ga and S to As; with Cl drawn to In and S to Ga; with Cl drawn to Ga and S to In. 5 of the lowest paths were then tried in DFT. The record gives one that runs downhill from the gas if there is one, and otherwise the lowest, preferring those without side reactions. Each saddle has a negative curvature in DFT, and was followed down on both sides. A lower path, or another reaction altogether, may exist. Any barrier between the gas and the path's start wasn't searched for in DFT. Beside those counts, a second search from 40 new starts, with another learned potential, offered DFT two further paths. The path that is given came from it. The lowest product was also sought by a second search, from new starts.", "zero_point_terms": "They are harmonic, from the vibrations of 12 atoms at and around the reacting bonds, with all the others held. DFT's are from central differences of 0.03 Å, which soften the turning of an X–H, so that a free H₂'s or HF's reads up to about 200i cm⁻¹. "}, "known_errors": ["This sort of step hasn't been checked against measurements. Where 17 saddles from the same search were set against experiments, mostly for small molecules on silicon and metals, r²SCAN+rVV10's energy from the gas was off by 0.38 eV on average (70% of their mean size), and too low in 16. These checks, and any counts of repeated searches, are from calculations in our DFT code, another code. The quickest 26 of 28 steps that were searched afresh in both codes had the same sort of outcome, though in one a search found only a part of the path. Their r²SCAN+rVV10 barriers and other energies differed by a mean 0.018 eV (under 2%), and by at most 0.05 eV but for two reaction energies (0.13 and 0.28 eV), whose searches probably found different products. The other 2 weren't compared.", "In a random 44 steps with a whole barrier, a harder search from another seed moved that by a mean 0.04 eV (3%), and lowered no highest saddle by over 0.05 eV, but in two it found only a barrier 0.3 or 0.5 eV (5 or 48%) higher. Of eight with a partial or stray path, it lowered one by 1.05 eV (75% of those barriers' mean). Of 11 with no barrier, it gave a saddle in one. ", "Energies are electronic ones, extrapolated to no smearing, with no zero-point, thermal or entropy terms and no spin–orbit coupling. They hold for this slab and coverage, and the slab's size wasn't varied for this case.", "The usual search tries only some starts, at nearby pairs of sites, so for a dissociation it can miss a much easier route, such as an attack from another side or by a farther atom."], "doubts": ["The alloy is modelled as ordered, with alternate cube planes of In and Ga, so that the two alternate along the face's chains.", "Some of these results are doubtful; see the notes after them."], "reacting_bonds": {"mechanism_searched": "One S–Cl bond parts. The halves were drawn towards open atoms of the surface, but are free to end anywhere, or to part further.", "site_and_mechanism": "with Cl drawn to Ga and S to As", "bonds_to_break": ["Cl63–S61"], "pairs_that_the_search_drew_together": ["Ga55–Cl63", "As51–S61"]}, "outcome": "One saddle was found on the path. The lowest product found with no other bond of the gas parted is Cl (on 1 In) + SOCl (on 1 As and 1 In).", "values": [{"quantity": "barrier", "definition": "The energy of the saddle less that of the path's start.", "eV": {"r²SCAN+rVV10": 0.03, "HSE06-D3(BJ)": 0.13, "rev-vdW-DF2": -0.02, "RPBE": 0.0}, "agreement": "The slab's 3 methods with dispersion lie on both sides of zero, and span 0.15 eV.", "zero_point_term_to_add_eV": {"r²SCAN+rVV10": -0.01}}, {"quantity": "saddle's energy from the gas", "definition": "The energy of the saddle less that of the reactants apart. It's negative where the saddle lies below the gas's level.", "eV": {"r²SCAN+rVV10": -0.75, "HSE06-D3(BJ)": -0.7, "rev-vdW-DF2": -0.73, "RPBE": 0.13}, "agreement": "The slab's 3 methods with dispersion agree on the sign, and span 0.05 eV, or 7% of r²SCAN+rVV10's value. RPBE, without dispersion, has the opposite sign to r²SCAN+rVV10.", "zero_point_term_to_add_eV": {"r²SCAN+rVV10": 0.0}}, {"quantity": "reverse barrier", "definition": "The energy of the saddle less that of the path's end.", "eV": {"r²SCAN+rVV10": 1.11, "HSE06-D3(BJ)": 1.26, "rev-vdW-DF2": 0.98, "RPBE": 0.86}, "agreement": "The slab's 3 methods with dispersion span 0.28 eV, or 25% of r²SCAN+rVV10's value.", "zero_point_term_to_add_eV": {"r²SCAN+rVV10": -0.01}}, {"quantity": "largest rise", "definition": "Each method's own largest rise from one state to a later one, between the reactants and the products, among the states that it calculated. In r²SCAN+rVV10 it's from the path's start to the saddle.", "eV": {"r²SCAN+rVV10": 0.03, "HSE06-D3(BJ)": 0.13, "rev-vdW-DF2": 0.0, "RPBE": 0.13}, "agreement": "The slab's 3 methods with dispersion span 0.13 eV.", "zero_point_term_to_add_eV": {"r²SCAN+rVV10": -0.01}}, {"quantity": "adsorption energy", "definition": "The energy of the path's start less that of the reactants apart. It's negative where the gas binds, before it reacts. Only places near the reacting sites were searched.", "eV": {"r²SCAN+rVV10": -0.79, "HSE06-D3(BJ)": -0.83, "rev-vdW-DF2": -0.71, "RPBE": 0.13}, "agreement": "The slab's 3 methods with dispersion agree on the sign, and span 0.12 eV, or 15% of r²SCAN+rVV10's value. RPBE, without dispersion, has the opposite sign to r²SCAN+rVV10.", "zero_point_term_to_add_eV": {"r²SCAN+rVV10": 0.01}}, {"quantity": "reaction energy", "definition": "The energy of the path's end less that of the reactants apart. It's negative where the step releases energy. The product is the minimum in which this path ends, and may not be the lowest.", "eV": {"r²SCAN+rVV10": -1.86, "HSE06-D3(BJ)": -1.97, "rev-vdW-DF2": -1.71, "RPBE": -0.74}, "agreement": "The slab's 3 methods with dispersion agree on the sign, and span 0.26 eV, or 14% of r²SCAN+rVV10's value. RPBE, without dispersion, has the same sign as r²SCAN+rVV10.", "zero_point_term_to_add_eV": {"r²SCAN+rVV10": 0.01}}, {"quantity": "reaction energy to the lowest product found", "definition": "The energy of the same bond's splitting, to the lowest product of a separate search over sites and conformers, which a learned potential proposed and DFT relaxed. No path to that product was calculated. This case's series take this value. Its route or site: with Cl drawn to In and S to As. In it As49 is bonded to S61, Ga44, Ga55 and In52; In52 is bonded to Cl63, As60, As37 and As49; S61 is bonded to O62, Cl64 and As49; Cl63 is bonded to In52.", "eV": {"r²SCAN+rVV10": -2.17, "HSE06-D3(BJ)": -2.31, "rev-vdW-DF2": -1.97, "RPBE": -1.01}, "agreement": "The slab's 3 methods with dispersion agree on the sign, and span 0.34 eV, or 16% of r²SCAN+rVV10's value. RPBE, without dispersion, has the same sign as r²SCAN+rVV10."}], "rate_constants": {"about": "log₁₀ of rates in s⁻¹ over one saddle at one site, by harmonic transition-state theory. Each takes its method's energies, and r²SCAN+rVV10's quantum vibrations of the atoms that the zero-point terms cover, with those under 50 cm⁻¹ raised to that. The spread is that of the methods with dispersion. It isn't the whole error, since tunnelling, other paths, anharmonic motion and the other atoms' entropy are left out. None is given where a barrier is too low for the theory, or from a molecule that the method binds by under 3kT. They haven't been checked against measurements, and aren't rates of growth or etching.", "tables": [{"of": "From the path's start over the saddle. The molecule can desorb instead, so this doesn't rank gases by how readily they react.", "rates": [{"celsius": 25, "log10_per_second": {"r²SCAN+rVV10": null, "HSE06-D3(BJ)": 10.4, "rev-vdW-DF2": null, "RPBE": null}}, {"celsius": 250, "log10_per_second": {"r²SCAN+rVV10": null, "HSE06-D3(BJ)": 11.3, "rev-vdW-DF2": null, "RPBE": null}}, {"celsius": 600, "log10_per_second": {"r²SCAN+rVV10": null, "HSE06-D3(BJ)": 11.8, "rev-vdW-DF2": null, "RPBE": null}}]}, {"of": "Backwards from the path's end over the saddle.", "rates": [{"celsius": 25, "log10_per_second": {"r²SCAN+rVV10": -5.9, "HSE06-D3(BJ)": -8.6, "rev-vdW-DF2": -3.9, "RPBE": -1.8}, "spread_in_decades": 4.7}, {"celsius": 250, "log10_per_second": {"r²SCAN+rVV10": 2.1, "HSE06-D3(BJ)": 0.6, "rev-vdW-DF2": 3.3, "RPBE": 4.5}, "spread_in_decades": 2.7}, {"celsius": 600, "log10_per_second": {"r²SCAN+rVV10": 6.4, "HSE06-D3(BJ)": 5.5, "rev-vdW-DF2": 7.1, "RPBE": 7.8}, "spread_in_decades": 1.6}]}]}, "notes": ["In the potential, 6 of the 14 paths that were found reached the product with no saddle."], "states": {"about": "All of these are r²SCAN+rVV10's, unless a key names another method. An atom's number is its place in the cell, and a bonded neighbour is any atom within about 1.3 times the sum of the covalent radii, which at a saddle can be a mere contact. Energies count from the surface before the step, with any arriving gas far away. An imaginary wavenumber is from DFT's curvature along a direction that the optimiser's model gave, so its size is roughly a lower limit. A slab's gap and edges are those of the whole thin slab at its k-points, surface states and underside included, so they aren't the material's own. Those points omit Γ, so they can overstate even the slab's gap, and serve only to compare states. Where a molecule has no bound empty level, its LUMO is a state of its box. The dipole is the whole cell's, and is positive where its positive end is on top. Bader's charges are from VASP's smooth valence density, in basins that critic2 found, and in tests lay up to 0.23 e from those of our DFT code (about 6% of Si's, and 10% of H's). ", "in_order": [{"state": "the surface before the step", "is": "a minimum", "bonded_neighbours_Å": {"As51": "Ga57 2.43, Ga43 2.47, In54 2.60", "Ga55": "As58 2.43, As46 2.43, As49 2.43"}, "bader_charges_e": {"As51": -0.62, "Ga55": 0.64}, "gap_eV": {"r²SCAN+rVV10": 1.64, "HSE06-D3(BJ)": 1.97}, "band_edges_from_the_vacuum_eV": {"r²SCAN+rVV10": {"highest_filled": -5.39, "lowest_empty": -3.75}, "HSE06-D3(BJ)": {"highest_filled": -5.54, "lowest_empty": -3.57}}, "dipole_e_Å": 0.0}, {"state": "the arriving gas", "is": "a molecule of SOCl₂", "lengths_Å": {"Cl63–S61": 2.09}, "bonded_neighbours_Å": {"S61": "O62 1.43, Cl64 2.09, Cl63 2.09", "Cl63": "S61 2.09"}, "bader_charges_e": {"S61": 1.7, "Cl63": -0.27}, "homo_lumo_gap_eV": {"r²SCAN+rVV10": 4.42, "HSE06-D3(BJ)": 5.37}}, {"state": "the path's start", "is": "a minimum", "energy_eV": -0.79, "lengths_Å": {"Cl63–S61": 2.16, "Ga55–Cl63": 2.85, "As51–S61": 2.93}, "bonded_neighbours_Å": {"As51": "Ga57 2.45, Ga43 2.49, In54 2.61", "Ga55": "As49 2.43, As46 2.44, As58 2.44", "S61": "O62 1.46, Cl64 2.16, Cl63 2.16", "Cl63": "S61 2.16"}, "bader_charges_e": {"As51": -0.64, "Ga55": 0.69, "S61": 1.57, "Cl63": -0.32, "sum over the atoms from the gas": -0.29}, "gap_eV": {"r²SCAN+rVV10": 1.21, "HSE06-D3(BJ)": 1.7}, "dipole_e_Å": -0.08, "other_bonds_since_the_reactants": "In52–O62 formed"}, {"state": "the saddle", "is": "a saddle", "energy_eV": -0.75, "lengths_Å": {"Cl63–S61": 2.34, "Ga55–Cl63": 2.51, "As51–S61": 2.88}, "bonded_neighbours_Å": {"As51": "Ga57 2.45, Ga43 2.49, In54 2.62", "Ga55": "As49 2.45, As46 2.46, As58 2.46, Cl63 2.51", "S61": "O62 1.46, Cl64 2.16, Cl63 2.34", "Cl63": "S61 2.34, Ga55 2.51"}, "bader_charges_e": {"As51": -0.64, "Ga55": 0.76, "S61": 1.53, "Cl63": -0.39, "sum over the atoms from the gas": -0.37}, "gap_eV": {"r²SCAN+rVV10": 0.6, "HSE06-D3(BJ)": 1.01}, "dipole_e_Å": -0.09, "other_bonds_since_the_reactants": "In52–O62 formed"}, {"state": "the path's end", "is": "a minimum", "energy_eV": -1.86, "lengths_Å": {"Cl63–S61": 2.91, "Ga55–Cl63": 2.26, "As51–S61": 2.41}, "bonded_neighbours_Å": {"As51": "S61 2.41, Ga43 2.51, Ga57 2.52, In54 2.67", "Ga55": "Cl63 2.26, As58 2.46, As49 2.47, As46 2.49", "S61": "O62 1.47, Cl64 2.17, As51 2.41", "Cl63": "Ga55 2.26"}, "bader_charges_e": {"As51": -0.4, "Ga55": 0.88, "S61": 1.28, "Cl63": -0.62, "sum over the atoms from the gas": -0.91}, "gap_eV": {"r²SCAN+rVV10": 1.55, "HSE06-D3(BJ)": 1.93}, "dipole_e_Å": -0.23}]}, "structures": {"about": "Positions in Å of the reacting groups and the atoms that hold them, with the vacuum along +z. The minima and saddles are r²SCAN+rVV10's. The slab is periodic in its plane, so two bonded atoms may be printed a cell apart.", "the path's start": "Ga43 6.83 13.05 12.54; As46 6.00 15.37 12.62; As49 9.43 16.99 14.79; As51 5.98 12.08 14.67; In52 10.31 14.58 14.36; In54 7.07 9.75 14.25; Ga55 7.06 16.88 14.22; Ga57 3.59 12.19 14.15; As58 6.06 18.97 15.00; S61 7.53 13.44 16.75; O62 8.70 13.48 15.88; Cl63 6.37 15.25 16.45; Cl64 8.38 14.03 18.65", "the saddle": "Ga43 6.83 13.07 12.54; As46 6.02 15.38 12.63; As49 9.44 16.99 14.79; As51 5.97 12.05 14.64; In52 10.32 14.59 14.36; In54 7.09 9.72 14.24; Ga55 7.04 16.83 14.34; Ga57 3.58 12.18 14.15; As58 6.07 18.98 15.01; S61 7.39 13.49 16.69; O62 8.61 13.53 15.89; Cl63 6.33 15.56 16.38; Cl64 8.17 13.66 18.70", "the path's end": "Ga43 6.85 13.16 12.44; As46 6.01 15.44 12.64; As49 9.39 16.96 14.84; As51 5.91 11.90 14.39; In52 10.21 14.54 14.42; In54 7.18 9.55 14.28; Ga55 6.95 16.80 14.51; Ga57 3.42 12.22 14.19; As58 6.09 19.06 14.99; S61 7.06 12.86 16.29; O62 8.42 13.13 15.81; Cl63 6.10 15.62 16.24; Cl64 7.14 10.96 17.33"}, "notes_on_the_results": {"doubts": ["Off the path, the search met a minimum at -1.65 eV in r²SCAN+rVV10, in which bonds have already changed (Ga55–Cl64 formed, and S61–Cl64 parted). So there may be an easier way, and no value counts from it."]}, "run_times": ["search for the step's paths with the learned potential PET-MAD and D3(BJ) (64 atoms): 670 s on 16 vCPUs (Intel Xeon).", "starts for a second search with the learned potential PET-MAD and D3(BJ) (64 atoms): 236 s on 8 vCPUs (AMD EPYC).", "searches for saddles and their ends with a learned potential, and not DFT (64 atoms): 78 s on one shared H100.", "single points on a second search's paths with the learned potential PET-MAD and D3(BJ) (64 atoms): 47 s on 4 vCPUs (AMD EPYC).", "r²SCAN+rVV10 relaxation in VASP, with the learned potential PET-MAD choosing the steps, 8 runs (60 to 64 atoms): 806 to 7,480 s each on 32 vCPUs (AMD EPYC, Intel Xeon).", "r²SCAN+rVV10 single point in VASP, after a rough start in RPBE, 11 runs (60 to 64 atoms): 1,674 to 3,888 s each on 32 vCPUs (AMD EPYC, Intel Xeon).", "r²SCAN+rVV10 relaxation of a molecule in VASP, with the learned potential PET-MAD choosing the steps (4 atoms): 264 s on 8 vCPUs (Intel Xeon).", "r²SCAN+rVV10 single point of a molecule in VASP, after a rough start in RPBE (4 atoms): 111 s on 8 vCPUs (AMD EPYC).", "r²SCAN+rVV10 search for saddles and their ends in VASP, with the learned potential PET-MAD choosing the steps (64 atoms): 54,604 s on 32 vCPUs (AMD EPYC).", "search for the lowest product with the learned potential PET-MAD and D3(BJ) (64 atoms): 271 s on 16 vCPUs (AMD EPYC).", "first guesses at the step's saddles with the learned potential PET-MAD and D3(BJ) (64 atoms): 177 s on 16 vCPUs (AMD EPYC).", "relaxations with a learned potential, and not DFT (64 atoms): 32 s on one shared H100.", "checks of the proposed structures with the learned potential PET-MAD and D3(BJ) (64 atoms): 15 s on 8 vCPUs (Intel Xeon).", "rev-vdW-DF2 single point in VASP, after a rough start in RPBE, 6 runs (60 to 64 atoms): 859 to 5,439 s each on 32 vCPUs (AMD EPYC, Intel Xeon).", "RPBE single point in VASP, after a rough start in RPBE, 6 runs (60 to 64 atoms): 639 to 1,143 s each on 32 vCPUs (AMD EPYC, Intel Xeon).", "HSE06-D3(BJ) single point in VASP, after a rough start in RPBE, 6 runs (60 to 64 atoms): 8,722 to 18,470 s each on 32 vCPUs (AMD EPYC, Intel Xeon).", "rev-vdW-DF2 single point of a molecule in VASP, after a rough start in RPBE (4 atoms): 52 s on 8 vCPUs (AMD EPYC).", "RPBE single point of a molecule in VASP, after a rough start in RPBE (4 atoms): 28 s on 8 vCPUs (AMD EPYC).", "HSE06-D3(BJ) single point of a molecule in VASP, after a rough start in RPBE (4 atoms): 40 s on 8 vCPUs (AMD EPYC).", "r²SCAN+rVV10 force constants by finite differences in VASP, 5 runs (60 to 64 atoms): 10,803 to 17,830 s each on 32 vCPUs (AMD EPYC, Intel Xeon).", "r²SCAN+rVV10 force constants by finite differences in VASP (4 atoms): 886 s on 8 vCPUs (AMD EPYC)."]}